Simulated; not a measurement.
{"formula": "CaRuO4", "space_group": "Pbcn", "property": "refractive index and optical absorption", "method": {"name": "r²SCAN by independent particles, moved to HSE06's gap, without excitons, local fields, phonons or spin–orbit coupling", "program": "dft", "known_error": "We have no test on magnets, and in our tests on 54 other crystals with direct gaps over 1.2 eV, it missed the refractive index measured below the gap by 3% on average."}, "notes": ["The onsets share the error of HSE06's gap. In our one test on a magnet of a 4d or 5d metal HSE06's gap was about 2 eV wider than the measured one, and in 44 magnetic insulators of 3d metals it missed by 0.7 eV on average.", "Coordinates of k are in the reciprocal axes of the conventional cell.", "The remaining notes are on the crystal's structure and ground state.", "r²SCAN can choose the wrong magnetic order, or give one to a crystal that really has none."], "caution": "Some of these results are doubtful; see the notes after them.", "structure": {"cell": {"a": 5.239, "b": 12.071, "c": 4.989}, "sites": [["Ca", "4c", 0, 0.1454, 0.25], ["Ru", "4c", 0, 0.4151, 0.25], ["O", "8d", 0.2172, 0.4659, 0.514], ["O", "8d", 0.1938, 0.3124, 0.0898]], "relaxed_in": "r²SCAN", "starting_structure": "a calculated one from the Open Quantum Materials Database"}, "values": {"refractive_index_at_long_wavelengths": 2.39, "electronic_permittivity": 5.71, "refractive_index_at_589_nm": 2.85, "refractive_index_at_589_nm_by_polarisation": {"along a": 2.72, "along b": 2.73, "along c": 3.09}, "birefringence_at_long_wavelengths": 0.123, "birefringence_at_589_nm": 0.373, "abbe_number": null, "onset_of_direct_absorption_at_1_per_μm_eV": 2.16, "onset_above_band_gap_eV": 0.04, "onset_of_direct_absorption_at_10_per_μm_eV": 2.24, "direct_absorption_at_589_nm_per_μm": 0, "efficiency_of_an_ideal_solar_cell_0.5_μm_thick_by_direct_absorption_percent": 18.7}, "ground_state": {"method": "r²SCAN", "program": "dft", "energy_above_hull_meV_per_atom": 3, "magnetic_order": "antiferromagnetic"}, "notes_on_the_results": {"notes": ["Every transition is moved up by 1.28 eV, which makes the least direct gap 2.16 eV, as in HSE06. The band gap in HSE06 is 2.12 eV, and without phonons nothing is absorbed between the two.", "The transition across r²SCAN's least direct gap, at a point near k = (0.5, 0.49, 0.38), is forbidden or nearly so: its Kane energy 2|p|²/m is under 0.01 eV. No transition at that point up to 3.0 eV higher has a mean Kane energy of 1 eV. But absorption is strong just above that gap, so the transition across the least direct gap doesn't describe the edge.", "The polarisations' onsets lie close together: their spread, from where one reaches 1 per μm to where all do, is 0.07 eV.", "Up to 9 eV, the mean ε₂, smoothed, has 7 peaks, of which the lowest in energy and the most prominent are 3.1 at 2.4 eV, 3.4 at 2.8 eV, 6.7 at 4.9 eV and 7.5 at 7.6 eV.", "The mean index doesn't rise from 656 nm to 486, where it is 2.64 and 2.48, so it has no Abbe number.", "Sunlight (AM1.5G) offers 12.2 mA/cm² above the band gap of 2.12 eV, of which a film 500 nm thick on a mirror, with no reflection at its front, absorbs 11.2. With only the radiative loss of a perfect absorber with that gap, a film's efficiency would be 18.7%. That is as uncertain as the absorption near the edge.", "The shift exceeds the gap that it corrects, so the strength of the absorption near the edge is uncertain. Where that absorption is strong, the index is uncertain too, even at long wavelengths. In a magnet one shift for all transitions is crude, and those within an ion's own shell, which colour many such crystals, are missing.", "The remaining notes are on the crystal's structure and ground state.", "Without a U, the gap in r²SCAN of a compound with moments on an open d shell can be several times too narrow.", "The ground state leaves out spin–orbit coupling, which is strong on Ru, and can change or remove the moments, and with them the order and any gap."]}, "run_times": {"this_property": ["HSE06 single point with band energies (24 atoms, 24 k-points, bands at 5 k-points, spin-polarised): 1.8 min on 16 vCPUs (AMD EPYC).", "r²SCAN single point with independent-particle optics, 2 runs (24 atoms, 150 k-points, spin-polarised): 64 s (1 k-point for the optics, 71 empty bands) and 13 min (110 empty bands) on 16 vCPUs (AMD EPYC).", "Together these used 4.2 vCPU-hours."]}}